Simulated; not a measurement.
{"formula": "LaRuIn5", "space_group": "P4/mmm", "property": "electric field gradients and quadrupole couplings", "method": {"name": "r²SCAN", "program": "dft", "known_error": "In our tests on 74 crystals, 83 quadrupole couplings of various elements lay typically 10% from the measured ones, and within 25% four times in five, though small ones can be far off."}, "notes": ["The gradients are for atoms at rest. Vzz is the tensor's principal value of largest size. A coupling is the size of eQVzz/h, for the isotope's tabulated quadrupole moment Q (Stone, IAEA, INDC(NDS)-0833, 2021). A site's number counts its element's sites in the structure's order.", "Spin–orbit coupling is left out, which can move the gradients at and beside In. In our tests it moved some heavy elements' by next to nothing, and Bi's in Bi₂Se₃ by over half."], "caution": "Some of these results are doubtful; see the notes after them.", "structure": {"cell": {"a": 4.7, "c": 7.691}, "sites": [["La", "1a", 0, 0, 0], ["Ru", "1b", 0, 0, 0.5], ["In", "1c", 0.5, 0.5, 0], ["In", "4i", 0, 0.5, 0.3103]], "relaxed_in": "r²SCAN", "starting_structure": "a calculated one from the Open Quantum Materials Database"}, "values": {"sites": {"La": {"Vzz_1e21_V_per_m2": -0.52, "asymmetry": 0.0, "isotope": "139La", "quadrupole_coupling_size_MHz": 2.57, "highest_NQR_line_MHz": 0.55}, "Ru": {"Vzz_1e21_V_per_m2": null}, "In1": {"Vzz_1e21_V_per_m2": 9.79, "asymmetry": 0.0, "Vzz_axis": "along c", "isotope": "115In", "quadrupole_coupling_size_MHz": 183, "highest_NQR_line_MHz": 30.4}, "In2": {"Vzz_1e21_V_per_m2": 21.3, "asymmetry": 0.55, "Vzz_axis": "at right angles to c", "isotope": "115In", "quadrupole_coupling_size_MHz": 398, "highest_NQR_line_MHz": 64.7}}}, "ground_state": {"method": "r²SCAN", "program": "dft", "energy_above_hull_meV_per_atom": 3, "magnetic_order": "none"}, "notes_on_the_results": {"notes": ["In 10²¹ V/m², Vzz comes out as −0.07 (asymmetry 0.00) at Ru. That isn't given as a value, since it changes much with the k-points.", "By Löwdin's projections, In1's p orbital along the axis of Vzz holds 0.60 electrons, and the two across it 0.70 each on average; In2's p orbital along the axis of Vzz holds 0.48 electrons, and the two across it 0.71 each on average. These counts move charge from anions to cations, so they compare only between sites with like neighbours, and to about 0.03 electron. In our tests such counts followed large changes of a gradient, but not always those of about 10%.", "At La, a coarser mesh of k-points may change the gradient by up to a quarter, or by 0.04 × 10²¹ V/m² where it is small."]}, "run_times": {"this_property": ["r²SCAN single point with electric field gradients (7 atoms, 2,268 k-points): 13 s on 16 vCPUs (AMD EPYC).", "r²SCAN single point with electric field gradients (7 atoms, 1,210 k-points): 22 s on 4 vCPUs (AMD EPYC).", "r²SCAN single point (7 atoms, 512 k-points): 21 s on 4 vCPUs (AMD EPYC).", "Together these used 6.3 vCPU-minutes."]}}